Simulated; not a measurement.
{"formula": "Fe2Pt8Au", "space_group": "C2/m", "property": "plasma frequency and Fermi velocity", "method": {"name": "r²SCAN", "program": "The DFT code and BoltzTraP2 26.3.1", "known_error": "In our tests on 28 metals, its plasma frequencies missed the measured ones by 13% in the median and were mostly too high, most of all in the magnets Fe and FeSn, at 1.7 and 2.6 times the measured."}, "notes": ["BoltzTraP2 interpolated the bands from 7352 irreducible k-points. The sums over the Fermi surface are at 300 K, without spin–orbit coupling. The plasma frequency is Drude's, unscreened. All electrons are taken to have one mean free path λ, which isn't calculated. Correlations that make electrons heavier are left out.", "These are the figures of the magnetic order that is given, and can change much with that order.", "The remaining notes are on the crystal's structure and ground state.", "r²SCAN puts the magnetic metals Cr, Fe and Co too low in energy beside many of their compounds, so one that has been made can seem unstable, most of all where that element is among its competing phases.", "r²SCAN can give a metal moments that are too large, or that the real one lacks, and can choose the wrong order."], "structure": {"cell": {"a": 14.084, "b": 3.914, "c": 6.264, "beta": 106.04}, "sites": [["Fe", "4i", 0.2737, 0, 0.3494], ["Pt", "4i", 0.1002, 0, 0.4658], ["Pt", "4i", 0.1829, 0, 0.9156], ["Pt", "4i", 0.353, 0, 0.7899], ["Pt", "4i", 0.4517, 0, 0.2772], ["Au", "2a", 0, 0, 0]], "relaxed_in": "r²SCAN", "starting_structure": "a calculated one from the Alexandria database"}, "values": {"plasma_frequency_eV": 3.9, "rms_fermi_velocity_1e5_m_per_s": 3.63, "resistivity_times_mean_free_path_1e-16_ohm_m2": 14.0, "lowest_plasma_frequency_eV": 3.7, "highest_plasma_frequency_eV": 4.05, "resistivity_times_mean_free_path_along_best_axis_1e-16_ohm_m2": 12.6, "resistivity_times_mean_free_path_along_worst_axis_1e-16_ohm_m2": 16.0, "spin_polarisation_of_current_percent": 34}, "ground_state": {"method": "r²SCAN", "program": "dft", "energy_above_hull_meV_per_atom": 57, "magnetic_order": "ferromagnetic"}, "notes_on_the_results": {"notes": ["The plasma frequency is 4.05 eV at 2° from c, 3.95 along b and 3.70 at 2° from the normal to the bc plane, with a root mean square of 3.90.", "The resistivity times λ is 12.6 × 10⁻¹⁶ Ω m² along b, 13.8 along c and 16.0 normal to the bc plane, with a harmonic mean of 14.0.", "The mean plasma frequency is 3.20 eV for the majority spin and 2.24 eV for the minority spin, which add in squares. In these sums the two spins have 0.27 and 0.40 states per eV and atom, with root-mean-square velocities of 4.68 and 2.69 × 10⁵ m/s. With one relaxation time, the current's spin polarisation is 34%, in favour of the majority spin."]}, "run_times": {"this_property": ["r²SCAN single point with band energies, 37 runs (11 atoms, 640 k-points, spin-polarised): from 27 s to 1.8 min (both of those: bands at 368 k-points) on 16 vCPUs, summing to 33 min.", "BoltzTraP2, band interpolation and Boltzmann transport, 4 runs (11 atoms, 16 bands): from 10 s (128 irreducible k-points) to 67 s (2,740 irreducible k-points) on 4 vCPUs (AMD EPYC), summing to 1.9 min.", "BoltzTraP2, band interpolation and Boltzmann transport (11 atoms, 16 bands, 7,352 irreducible k-points): 2.5 min on 32 vCPUs (AMD EPYC).", "Together these used 10 vCPU-hours."]}}